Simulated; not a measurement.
{"formula": "SrCa3V4O12", "space_group": "Pm", "property": "refractive index and optical absorption", "method": {"name": "r²SCAN+U by independent particles, moved to HSE06's gap, without excitons, local fields, phonons or spin–orbit coupling", "program": "dft", "known_error": "We have no test on magnets, and in our tests on 54 other crystals with direct gaps over 1.2 eV, it missed the refractive index measured below the gap by 3% on average."}, "notes": ["HSE06 can hold up moments and open a false gap in a compound that is really a metal, as many with one d electron or a mixed valence are.", "The onsets share the error of HSE06's gap. In our tests on seven magnetic oxides of Ti or V, HSE06's gap was 0.9 to 2.2 eV wider than the measured one.", "Coordinates of k are in the reciprocal axes of the conventional cell.", "The remaining notes are on the crystal's structure and ground state.", "r²SCAN+U can choose the wrong magnetic order, or give one to a crystal that really has none.", "A U can give moments to a compound with one d electron that really has none, as it does the metal SrVO₃, and VO₂, whose ions really pair."], "caution": "Some of these results are doubtful; see the notes after them.", "values": {"refractive_index_at_long_wavelengths": 2.51, "electronic_permittivity": 6.3, "refractive_index_at_589_nm": 2.86, "refractive_index_at_589_nm_by_polarisation": {"along b": 2.48, "at 16° from c": 2.98, "at 16° from a": 3.09}, "birefringence_at_long_wavelengths": 0.269, "birefringence_at_589_nm": 0.609, "abbe_number": null, "onset_of_direct_absorption_at_1_per_μm_eV": 1.9, "onset_above_band_gap_eV": 0.23, "onset_of_direct_absorption_at_10_per_μm_eV": 2.6, "direct_absorption_at_589_nm_per_μm": 6.7, "efficiency_of_an_ideal_solar_cell_0.5_μm_thick_by_direct_absorption_percent": 21.6}, "structure": {"cell": {"a": 5.313, "b": 7.741, "c": 5.336, "beta": 90.1}, "sites": [["Sr", "1a", 0.0023, 0, -0.0004], ["Ca", "1a", 0.491, 0, 0.5027], ["Ca", "1b", 0.0506, 0.5, 0.0054], ["Ca", "1b", 0.5456, 0.5, 0.5043], ["V", "2c", 0.0192, 0.2525, 0.5052], ["V", "2c", 0.5206, 0.2531, 0.0031], ["O", "1a", 0.042, 0, 0.463], ["O", "1a", 0.5144, 0, 0.0616], ["O", "1b", 0.518, 0.5, 0.9422], ["O", "1b", 0.9982, 0.5, 0.562], ["O", "2c", 0.2447, 0.2346, 0.7909], ["O", "2c", 0.294, 0.2843, 0.2927], ["O", "2c", 0.738, 0.2193, 0.7022], ["O", "2c", 0.7968, 0.2789, 0.2058]], "relaxed_in": "r²SCAN+U (U = 1 eV on V)", "starting_structure": "a calculated one from the Materials Project"}, "ground_state": {"method": "r²SCAN+U", "program": "dft", "energy_above_hull_meV_per_atom": 20, "magnetic_order": "antiferromagnetic"}, "notes_on_the_results": {"notes": ["Every transition is moved up by 1.27 eV, which makes the least direct gap 1.71 eV, as in HSE06. The band gap in HSE06 is 1.68 eV, and without phonons nothing is absorbed between the two.", "The transition across r²SCAN+U's least direct gap, at the zone-boundary point k = (0, 0.5, 0), is forbidden or nearly so: its Kane energy 2|p|²/m is under 0.01 eV. The first transition at that point whose mean Kane energy is 1 eV or more lies 2.67 eV higher.", "The polarisations' onsets lie close together: their spread, from where one reaches 1 per μm to where all do, is 0.03 eV.", "Up to 9 eV, the mean ε₂, smoothed, has peaks of 8.7 at 2.8 eV, 3.0 at 3.6 eV, 6.9 at 4.8 eV and 5.8 at 5.7 eV.", "Light of 589 nm lies above the direct gap, so the index there is the real part of a complex one, which we haven't tested and which can change fast with the wavelength. The mean index rises by 0.3043 from 656 to 486 nm, for an Abbe number of 6.1, which doesn't count, since the crystal absorbs at or near those wavelengths.", "Sunlight (AM1.5G) offers 23.2 mA/cm² above the band gap of 1.68 eV, of which a film 500 nm thick on a mirror, with no reflection at its front, absorbs 17.1. With only the radiative loss of a perfect absorber with that gap, a film's efficiency would be 21.6%. That is as uncertain as the absorption near the edge.", "The shift exceeds the gap that it corrects, so the strength of the absorption near the edge is uncertain. Where that absorption is strong, the index is uncertain too, even at long wavelengths. In a magnet one shift for all transitions is crude, and those within an ion's own shell, which colour many such crystals, are missing."]}, "run_times": {"this_property": ["HSE06 single point with band energies (20 atoms, 32 k-points, bands at 1 k-point, spin-polarised): 3.9 min on 16 vCPUs (Intel Xeon).", "r²SCAN+U single point with independent-particle optics, 2 runs (20 atoms, 192 k-points, spin-polarised): 2.8 min (1 k-point for the optics, 63 empty bands) and 39 min (92 empty bands) on 16 vCPUs (AMD EPYC).", "Together these used 12 vCPU-hours."]}}